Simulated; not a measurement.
{"formula": "AgMgCrCl6", "space_group": "P-31c", "property": "band gap", "method": {"name": "HSE06, without phonons or spin–orbit coupling", "program": "dft", "known_error": "In our tests on 44 magnetic insulators of 3d metals, HSE06 missed the measured gap, mostly an edge of absorption, by 0.7 eV on average, and was usually too wide."}, "notes": ["The least direct gap is taken within one spin.", "HSE06's band edges were sought on its k-mesh, at points where the ground state's bands lie at or near their edges, and where its own levels pointed to a narrower gap. So a place that symmetry doesn't fix is usually taken from those bands, and is only rough.", "Excitations within a partly filled d shell can absorb light far below this gap.", "Coordinates of k are in the reciprocal axes of the conventional cell.", "The remaining notes are on the crystal's structure and ground state.", "r²SCAN+U can choose the wrong magnetic order, or give one to a crystal that really has none."], "caution": "The crystal's structure or ground state is in some doubt; see the notes after the results.", "structure": {"cell": {"a": 6.25, "c": 11.877}, "sites": [["Ag", "2b", 0, 0, 0], ["Mg", "2c", "1/3", "2/3", 0.25], ["Cr", "2d", "2/3", "1/3", 0.25], ["Cl", "12i", 0.0155, 0.3657, 0.6353]], "relaxed_in": "r²SCAN+U (U = 1 eV on Cr)", "starting_structure": "a calculated one from the Alexandria database"}, "values": {"band_gap_eV": 3.26, "gap_type": "indirect", "valence_top_at": "Γ", "conduction_bottom_at": "near k = (0.42, −0.19, 0.32)", "least_direct_gap_eV": 3.32, "least_direct_gap_at": "near k = (0.54, −0.26, 0.36)", "sizes_of_the_largest_moments_within_atomic_spheres_μB": {"Cr": 2.78}}, "ground_state": {"method": "r²SCAN+U", "program": "dft", "energy_above_hull_meV_per_atom": 9, "band_gap_eV": 2.08, "magnetic_order": "ferromagnetic", "kind_of_order_is_decided_in_this_method": false}, "notes_on_the_results": {"notes": ["Both edges belong to the majority spin.", "The remaining notes are on the crystal's structure and ground state.", "The magnetic order is undecided, since the lowest states are too close to rank with confidence.", "The gap depends on the order: in r²SCAN+U and on the same k-points, another state, with opposed spins and no net moment, has a gap that is 0.09 eV wider."]}, "run_times": {"this_property": ["HSE06 single point with band energies (18 atoms, 32 k-points, bands at 3 k-points, spin-polarised): 1.7 min on 16 vCPUs (Intel Xeon)."]}}